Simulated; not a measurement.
{"formula": "Cu2Ag2Au7", "space_group": "Imm2", "property": "electric field gradients and quadrupole couplings", "method": {"name": "r²SCAN", "program": "dft", "known_error": "These runs use's own PAW data, which differ from the ground state's."}, "notes": ["The gradients are for atoms at rest. Vzz is the tensor's principal value of largest size. A coupling is the size of eQVzz/h, for the isotope's tabulated quadrupole moment Q (Stone, IAEA, INDC(NDS)-0833, 2021). A site's number counts its element's sites in the structure's order.", "Spin–orbit coupling is left out, which can move the gradients at and beside Au. In our tests it moved some heavy elements' by next to nothing, and Bi's in Bi₂Se₃ by over half."], "caution": "Some of these results are doubtful; see the notes after them.", "values": {"sites": {"Cu1": {"Vzz_1e21_V_per_m2": -0.56, "asymmetry": 0.1, "isotope": "63Cu", "quadrupole_coupling_size_MHz": 2.96, "highest_NQR_line_MHz": 1.48}, "Cu2": {"Vzz_1e21_V_per_m2": 1.17, "asymmetry": 0.67, "isotope": "63Cu", "quadrupole_coupling_size_MHz": 6.22, "highest_NQR_line_MHz": 3.34}, "Ag": {"Vzz_1e21_V_per_m2": 2.78, "asymmetry": 0.69}, "Au1": {"Vzz_1e21_V_per_m2": 5.64, "asymmetry": 0.79, "Vzz_axis": "along c (towards a neighbouring Cu)", "isotope": "197Au", "quadrupole_coupling_size_MHz": 74.6, "highest_NQR_line_MHz": 41.0}, "Au2": {"Vzz_1e21_V_per_m2": 4.05, "asymmetry": 0.12, "Vzz_axis": "towards a neighbouring Cu", "isotope": "197Au", "quadrupole_coupling_size_MHz": 53.5, "highest_NQR_line_MHz": 26.8}, "Au3": {"Vzz_1e21_V_per_m2": 6.69, "asymmetry": 0.52, "Vzz_axis": "at 81° to its shortest bond (to Cu)", "isotope": "197Au", "quadrupole_coupling_size_MHz": 88.5, "highest_NQR_line_MHz": 46.2}, "Au4": {"Vzz_1e21_V_per_m2": 9.14, "asymmetry": 0.38, "Vzz_axis": "at 76° to its shortest bond (to Cu)", "isotope": "197Au", "quadrupole_coupling_size_MHz": 121, "highest_NQR_line_MHz": 61.9}}}, "structure": {"cell": {"a": 4.436, "b": 12.163, "c": 6.914}, "sites": [["Cu", "2a", 0, 0, 0], ["Cu", "2b", 0, 0.5, 0.1842], ["Ag", "4d", 0, 0.2046, 0.1893], ["Au", "2a", 0, 0, 0.3926], ["Au", "4d", 0, 0.1449, 0.7118], ["Au", "4d", 0, 0.3607, 0.9022], ["Au", "4d", 0, 0.3752, 0.4852]], "relaxed_in": "r²SCAN", "starting_structure": "a calculated one from the Alexandria database"}, "ground_state": {"method": "r²SCAN", "program": "dft", "energy_above_hull_meV_per_atom": 84, "magnetic_order": "none"}, "notes_on_the_results": {"notes": ["At Au1, a coarser mesh of k-points changes the gradient by 7%.", "At Au3, a coarser mesh of k-points changes the gradient by 6%.", "By Löwdin's projections in the DFT code, Au1's d orbitals hold 9.78 electrons, and dxy + dx²−y² − (dxz + dyz)/2 − dz² is −0.01, with z along the axis of Vzz; Au3's d orbitals hold 9.79 electrons, and dxy + dx²−y² − (dxz + dyz)/2 − dz² is −0.02, with z along the axis of Vzz; Au4's d orbitals hold 9.79 electrons, and dxy + dx²−y² − (dxz + dyz)/2 − dz² is −0.03, with z along the axis of Vzz. These counts move charge from anions to cations, so they compare only between sites with like neighbours, and to about 0.03 electron. A positive imbalance makes Vzz more positive, but uneven p orbitals, which aren't counted, often outweigh it.", "The gradient at Au1, Au2, Au3 and Au4 is less sure than the known error says. Those of linear gold(I) were 11 to 38% too small, and those of square-planar gold(III) up to 1.9 mm/s off, most of all where the measured one is near zero.", "At Cu1, Cu2 and Ag, a coarser mesh of k-points may change the gradient by up to a quarter, or by 0.04 × 10²¹ V/m² where it is small."]}, "run_times": {"this_property": ["r²SCAN single point with electric field gradients (11 atoms, 1,080 k-points): 4.0 min on 4 vCPUs (Intel Xeon).", "r²SCAN single point with electric field gradients on a coarser k-mesh as a check (11 atoms, 480 k-points): 82 s on 4 vCPUs (Intel Xeon).", "r²SCAN single point (11 atoms, 480 k-points): 3.0 min on 4 vCPUs (Intel Xeon).", "Together these used 34 vCPU-minutes."]}}